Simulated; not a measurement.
{"title": "Ligand exchange on a hydrogen-ended face, on Ge(111), with one H on each top Ge atom: AlMe₃ monomer binds at Ge–H and loses Me as CH₄", "sort": "ligand exchange on a hydrogen-ended face", "process": "Steps of this sort occur in a precursor's half-cycle of atomic layer deposition. These molecules and this surface are one of many combinations that were calculated for comparison, and need not be a working process.", "equation": "Ge–H* + AlMe₃ → Ge–AlMe₂* + CH₄", "notation": "A star marks what is bound to the surface. Me is methyl. AlMe₃ arrives as a monomer. Such compounds can form dimers or chains, and the energies leave out what it takes to part those.", "surface": "Ge(111), with one H on each top Ge atom", "molecules": ["AlMe₃, trimethylaluminium (TMA)", "CH₄, methane"], "series": [{"series": "on several surfaces: AlMe₃ monomer binds at X–H and loses Me as CH₄", "what_changes": "the surface", "here": "Ge(111), with one H on each top Ge atom"}, {"series": "on Ge(111), with one H on each top Ge atom: MMe₃ binds at Ge–H and loses Me as CH₄", "what_changes": "the central atom M", "here": "Al (monomer)"}], "method": {"slab": "The slab was cut from the bulk crystal, with 3 bilayers and an H-capped back. The lowest bilayer and its H are held. The cell has r²SCAN+rVV10's own lattice constants. For this record DFT relaxed all but the 27 held atoms of the slab's 72 (Ge₅₄H₁₈), in a periodic cell of 12.00 by 12.00 Å at 120° (1.25 nm²) that is 27.5 Å high.", "dft": "Plane-wave PAW DFT in our DFT code, with a cutoff of 510 eV (around which the plane waves fade out), a 2×2 mesh of k-points shifted from Γ by 0.5 and 0.5 of a step, Gaussian smearing of 0.01 eV and a dipole correction. Each gas is one molecule in a box, at the same cutoff. Structures were converged on r²SCAN+rVV10's own forces, to 0.03 eV/Å unless a doubt says otherwise, by our optimiser, in which a learned potential only chooses the next point. Each energy is then a single point with a search for lower electronic states, magnetic ones included. The values in HSE06-D3(BJ), rev-vdW-DF2, RPBE and ωB97M-V are such single points on r²SCAN+rVV10's structures, and not those methods' own minima or saddles. RPBE has no dispersion term, so can put a state that dispersion binds, as it does a large adsorbed molecule, far too high.", "search": "Paths were searched with the potential PET-MAD (PET-MAD-S 1.6, learned from r²SCAN without spin), with D3(BJ) added. From 2 choices of reacting atoms it relaxed 216 poses with the bonds half made, tried to climb from 28 of them to saddles, and drove the bonds from 20 other starts, and found 20 paths, repeats included. A second learned potential made 138 further searches for saddles and relaxed 200 poses of the adsorbed gas. 4 of the lowest paths were then tried in DFT. The record gives one that runs downhill from the gas if there is one, and otherwise the lowest, preferring those without side reactions. Each saddle has a negative curvature in DFT, and was followed down on both sides. A lower path, or another reaction altogether, may exist. Any barrier between the gas and the path's start wasn't searched for in DFT.", "clusters": "A value “on a cluster” is the slab's in ωB97M-V, plus the named method's less ωB97M-V's on C3H19AlGe4, which is cut from each structure around the reacting atoms, with H on its 9 cut bonds. A gas is its own cluster. Those runs are our DFT code's, all-electron and scalar-relativistic, with the functionals in x2c-TZVPPall with added diffuse functions, and with no counterpoise correction. CCSD(T) is on restricted Hartree–Fock orbitals, with a frozen core and frozen natural orbitals, in x2c-TZVPPall, and MP2 adds the step to x2c-QZVPPall with diffuse functions, without extrapolating. Whatever the cluster leaves out, such as most of a molecule's binding by dispersion, stays the hybrid's. As a test of the cut, the change from r²SCAN+rVV10 to ωB97M-V in the barrier differs by 0.01 eV between cluster and slab, or 1% of that value.", "zero_point_terms": "They are harmonic, from the vibrations of 18 atoms at and around the reacting bonds, with all the others held. Each is for r²SCAN+rVV10's own states, and needn't suit a method whose value is between others.", "warnings": "The optimiser's points go through the program's interface for dynamics, which can warn of a trajectory's energy whenever the search jumps to an unrelated structure. A real change of electronic state at a given structure shows against its single point, and is then listed as a doubt."}, "known_errors": ["This sort of step hasn't been checked against measurements. Where 17 of our saddles' energies from the gas were set against experiments, mostly for small molecules on silicon and metals, r²SCAN+rVV10 was off by 0.38 eV on average (70% of their mean size), and too low in 16. On the same structures the error was 0.30 eV (55%) in rev-vdW-DF2, 0.28 eV (51%) in RPBE.", "In 97 random steps of this kind, searched with one potential, a second search with twice the tries found a path more than 0.1 eV lower, or one with no barrier, in 16, where barriers averaged 0.9 eV. Three slower ones hadn't ended, and neither search can find a mechanism that wasn't among its routes.", "On our structures, mostly of non-metals, VASP's single points repeated 133 of r²SCAN+rVV10's barriers to 0.008 eV on average (1% of their mean size), and 159 reaction energies to 0.012 eV (1%). A finer k-mesh moved such values by under 0.01 eV on average (under 1%), and by 0.17 eV at most.", "Energies are electronic ones, extrapolated to no smearing, with no zero-point, thermal or entropy terms and no spin–orbit coupling. They hold for this slab and coverage, and the slab's size wasn't varied for this case."], "reacting_bonds": {"site_and_mechanism": "at a GeH bonded to three Ge, with that group's own hydrogen", "bonds_to_form": ["H67–C74", "Al73–Ge49"], "bonds_to_break": ["Ge49–H67", "Al73–C74"]}, "outcome": "One saddle was found on the path.", "values": [{"quantity": "barrier", "definition": "The energy of the saddle less that of the path's start.", "eV": {"r²SCAN+rVV10": 0.8, "CCSD(T) on a cluster": 1.07, "HSE06-D3(BJ)": 0.86, "rev-vdW-DF2": 0.78, "RPBE": 0.97, "ωB97M-V": 1.12}, "agreement": "The slab's 4 methods with dispersion span 0.34 eV, or 43% of r²SCAN+rVV10's value.", "zero_point_term_to_add_eV": {"r²SCAN+rVV10": 0.01}}, {"quantity": "saddle's energy from the gas", "definition": "The energy of the saddle less that of the reactants apart. It's negative where the saddle lies below the gas's level.", "eV": {"r²SCAN+rVV10": 0.35, "CCSD(T) on a cluster": 0.61, "HSE06-D3(BJ)": 0.26, "rev-vdW-DF2": 0.34, "RPBE": 1.09, "ωB97M-V": 0.66}, "agreement": "The slab's 4 methods with dispersion agree on the sign, and span 0.40 eV, or 114% of r²SCAN+rVV10's value. RPBE, without dispersion, has the same sign as r²SCAN+rVV10.", "zero_point_term_to_add_eV": {"r²SCAN+rVV10": 0.04}}, {"quantity": "reverse barrier", "definition": "The energy of the saddle less that of the path's end.", "eV": {"r²SCAN+rVV10": 1.45, "CCSD(T) on a cluster": 1.75, "HSE06-D3(BJ)": 1.54, "rev-vdW-DF2": 1.42, "RPBE": 1.54, "ωB97M-V": 1.74}, "agreement": "The slab's 4 methods with dispersion span 0.32 eV, or 22% of r²SCAN+rVV10's value.", "zero_point_term_to_add_eV": {"r²SCAN+rVV10": -0.12}}, {"quantity": "largest rise", "definition": "Each method's own largest rise from one state to a later one, between the reactants and the products, among the states that it calculated. In r²SCAN+rVV10 it's from the path's start to the saddle.", "eV": {"r²SCAN+rVV10": 0.8, "CCSD(T) on a cluster": 1.07, "HSE06-D3(BJ)": 0.86, "rev-vdW-DF2": 0.78, "RPBE": 1.09, "ωB97M-V": 1.12}, "agreement": "The slab's 4 methods with dispersion span 0.34 eV, or 43% of r²SCAN+rVV10's value.", "zero_point_term_to_add_eV": {"r²SCAN+rVV10": 0.01}}, {"quantity": "adsorption energy", "definition": "The energy of the path's start less that of the reactants apart. It's negative where the gas binds, before it reacts. Only places near the reacting sites were searched.", "eV": {"r²SCAN+rVV10": -0.45, "CCSD(T) on a cluster": -0.46, "HSE06-D3(BJ)": -0.6, "rev-vdW-DF2": -0.44, "RPBE": 0.12, "ωB97M-V": -0.47}, "agreement": "The slab's 4 methods with dispersion agree on the sign, and span 0.16 eV, or 36% of r²SCAN+rVV10's value. RPBE, without dispersion, has the opposite sign to r²SCAN+rVV10.", "zero_point_term_to_add_eV": {"r²SCAN+rVV10": 0.03}}, {"quantity": "reaction energy", "definition": "The energy of the products apart less that of the reactants apart. It's negative where the step releases energy. The surface after was relaxed from this path's end, and may not be in its lowest form.", "eV": {"r²SCAN+rVV10": -0.91, "CCSD(T) on a cluster": -0.95, "HSE06-D3(BJ)": -1.07, "rev-vdW-DF2": -0.94, "RPBE": -0.62, "ωB97M-V": -0.87}, "agreement": "The slab's 4 methods with dispersion agree on the sign, and span 0.20 eV, or 22% of r²SCAN+rVV10's value. RPBE, without dispersion, has the same sign as r²SCAN+rVV10.", "zero_point_term_to_add_eV": {"r²SCAN+rVV10": 0.1}}, {"quantity": "reaction energy before anything leaves", "definition": "The energy of the path's end less that of the reactants apart.", "eV": {"r²SCAN+rVV10": -1.1, "CCSD(T) on a cluster": -1.14, "HSE06-D3(BJ)": -1.28, "rev-vdW-DF2": -1.08, "RPBE": -0.45, "ωB97M-V": -1.08}, "agreement": "The slab's 4 methods with dispersion agree on the sign, and span 0.20 eV, or 18% of r²SCAN+rVV10's value. RPBE, without dispersion, has the same sign as r²SCAN+rVV10.", "zero_point_term_to_add_eV": {"r²SCAN+rVV10": 0.16}}, {"quantity": "desorption energy of what leaves", "definition": "The energy of the products apart less that of the path's end. It includes the surface's relaxation afterwards, and no barrier to it was searched for.", "eV": {"r²SCAN+rVV10": 0.19, "CCSD(T) on a cluster": 0.18, "HSE06-D3(BJ)": 0.21, "rev-vdW-DF2": 0.15, "RPBE": -0.17, "ωB97M-V": 0.21}, "agreement": "The slab's 4 methods with dispersion agree on the sign, and span 0.06 eV, or 32% of r²SCAN+rVV10's value. RPBE, without dispersion, has the opposite sign to r²SCAN+rVV10.", "zero_point_term_to_add_eV": {"r²SCAN+rVV10": -0.06}}], "rate_constants": {"about": "log₁₀ of rates in s⁻¹ over one saddle at one site, by harmonic transition-state theory. Each takes its method's energies, and r²SCAN+rVV10's quantum vibrations of the atoms that the zero-point terms cover, with those under 50 cm⁻¹ raised to that. The spread is that of the methods with dispersion. It isn't the whole error, since tunnelling, other paths, anharmonic motion and the other atoms' entropy are left out. None is given where a barrier is too low for the theory, or from a molecule that the method binds by under 3kT. They haven't been checked against measurements, and aren't rates of growth or etching.", "tables": [{"of": "From the gas over the saddle. It's for a free site and an ideal gas at 1 Torr, and holds while adsorbed molecules mostly desorb again. None is given where they would mostly fill the site.", "rates": [{"celsius": 100, "log10_per_second": {"r²SCAN+rVV10": -5.7, "CCSD(T) on a cluster": -9.2, "HSE06-D3(BJ)": -4.5, "rev-vdW-DF2": -5.6, "RPBE": -15.7, "ωB97M-V": -9.8}, "spread_in_decades": 5.3}, {"celsius": 200, "log10_per_second": {"r²SCAN+rVV10": -4.5, "CCSD(T) on a cluster": -7.3, "HSE06-D3(BJ)": -3.5, "rev-vdW-DF2": -4.4, "RPBE": -12.4, "ωB97M-V": -7.8}, "spread_in_decades": 4.3}, {"celsius": 300, "log10_per_second": {"r²SCAN+rVV10": -3.7, "CCSD(T) on a cluster": -6.0, "HSE06-D3(BJ)": -2.9, "rev-vdW-DF2": -3.6, "RPBE": -10.2, "ωB97M-V": -6.4}, "spread_in_decades": 3.5}, {"celsius": 400, "log10_per_second": {"r²SCAN+rVV10": -3.1, "CCSD(T) on a cluster": -5.1, "HSE06-D3(BJ)": -2.4, "rev-vdW-DF2": -3.0, "RPBE": -8.7, "ωB97M-V": -5.4}, "spread_in_decades": 3.0}]}, {"of": "From the path's start over the saddle. The molecule can desorb instead, so this doesn't rank gases by how readily they react.", "rates": [{"celsius": 100, "log10_per_second": {"r²SCAN+rVV10": 0.8, "CCSD(T) on a cluster": -2.8, "HSE06-D3(BJ)": 0.1, "rev-vdW-DF2": 1.1, "RPBE": null, "ωB97M-V": -3.5}, "spread_in_decades": 4.6}, {"celsius": 200, "log10_per_second": {"r²SCAN+rVV10": 3.1, "CCSD(T) on a cluster": 0.2, "HSE06-D3(BJ)": 2.5, "rev-vdW-DF2": 3.4, "RPBE": null, "ωB97M-V": -0.3}, "spread_in_decades": 3.7}, {"celsius": 300, "log10_per_second": {"r²SCAN+rVV10": 4.6, "CCSD(T) on a cluster": 2.3, "HSE06-D3(BJ)": 4.1, "rev-vdW-DF2": 4.8, "RPBE": null, "ωB97M-V": 1.8}, "spread_in_decades": 3.0}, {"celsius": 400, "log10_per_second": {"r²SCAN+rVV10": 5.7, "CCSD(T) on a cluster": 3.7, "HSE06-D3(BJ)": 5.3, "rev-vdW-DF2": 5.9, "RPBE": null, "ωB97M-V": 3.3}, "spread_in_decades": 2.6}]}, {"of": "Backwards from the path's end over the saddle. The molecule can desorb instead, so this doesn't rank gases by how readily they react.", "rates": [{"celsius": 100, "log10_per_second": {"r²SCAN+rVV10": -6.3, "CCSD(T) on a cluster": -10.3, "HSE06-D3(BJ)": -7.5, "rev-vdW-DF2": null, "RPBE": null, "ωB97M-V": -10.3}}, {"celsius": 200, "log10_per_second": {"r²SCAN+rVV10": -2.6, "CCSD(T) on a cluster": -5.7, "HSE06-D3(BJ)": -3.5, "rev-vdW-DF2": null, "RPBE": null, "ωB97M-V": -5.7}}, {"celsius": 300, "log10_per_second": {"r²SCAN+rVV10": null, "CCSD(T) on a cluster": null, "HSE06-D3(BJ)": null, "rev-vdW-DF2": null, "RPBE": null, "ωB97M-V": -2.7}}]}]}, "notes": ["A separate search over sites and conformers found no product of this equation alone that lies more than 0.05 eV below this path's."], "states": {"about": "All of these are r²SCAN+rVV10's, unless a key names another method. An atom's number is its place in the cell, and a bonded neighbour is any atom within about 1.3 times the sum of the covalent radii, which at a saddle can be a mere contact. Energies count from the surface before the step, with any arriving gas far away. An imaginary wavenumber is from DFT's curvature along a direction that the optimiser's model gave, so its size is a lower limit. Stiff vibrations are the harmonic ones above 1300 cm⁻¹, of the atoms around the reacting bonds alone. Bader's charges are left out where their basins were doubtful, and on a slab with covalent bonds between like atoms, where their signs can mislead. Löwdin's are on another scale, and are too positive by the electrons that their orbitals miss, as their mean shows. A slab's gap and edges are those of the whole thin slab at its k-points, surface states and underside included, so they aren't the material's own. Those points omit Γ, so they can overstate even the slab's gap, and serve only to compare states. Where a molecule has no bound empty level, its LUMO is a state of its box. The dipole is the whole cell's, and is positive where its positive end is on top.", "in_order": [{"state": "the surface before the step", "is": "a minimum", "lengths_Å": {"Ge49–H67": 1.54}, "stiff_vibrations_per_cm": [2040], "bonded_neighbours_Å": {"Ge49": "H67 1.54, Ge43 2.44, Ge42 2.44, Ge40 2.44", "H67": "Ge49 1.54"}, "loewdin_charges_e": {"Ge49": 0.1, "H67": -0.02, "mean of all atoms": 0.03}, "gap_eV": {"r²SCAN+rVV10": 1.48, "HSE06-D3(BJ)": 1.82}, "band_edges_from_the_vacuum_eV": {"r²SCAN+rVV10": {"highest_filled": -4.68, "lowest_empty": -3.2}, "HSE06-D3(BJ)": {"highest_filled": -4.85, "lowest_empty": -3.02}}, "dipole_e_Å": 0.01}, {"state": "the arriving gas", "is": "a molecule of AlC₃H₉", "lengths_Å": {"Al73–C74": 1.95}, "bonded_neighbours_Å": {"Al73": "C74 1.95, C78 1.95, C82 1.95", "C74": "H77 1.09, H76 1.09, H75 1.10, Al73 1.95"}, "loewdin_charges_e": {"Al73": 1.21, "C74": -0.89, "mean of all atoms": 0.03}, "homo_lumo_gap_eV": {"r²SCAN+rVV10": 5.74, "HSE06-D3(BJ)": 6.39}}, {"state": "the path's start", "is": "a minimum", "energy_eV": -0.45, "lengths_Å": {"H67–C74": 2.94, "Al73–Ge49": 3.58, "Ge49–H67": 1.57, "Al73–C74": 1.96}, "bonded_neighbours_Å": {"Ge49": "H67 1.57, Ge42 2.44, Ge43 2.44, Ge40 2.44", "H67": "Ge49 1.57, Al73 2.01", "Al73": "C82 1.96, C78 1.96, C74 1.96, H67 2.01", "C74": "H76 1.09, H77 1.09, H75 1.10, Al73 1.96"}, "loewdin_charges_e": {"Ge49": 0.17, "H67": -0.1, "Al73": 1.09, "C74": -0.87, "mean of all atoms": 0.03}, "gap_eV": {"r²SCAN+rVV10": 1.48, "HSE06-D3(BJ)": 1.82}, "dipole_e_Å": -0.2, "other_bonds_since_the_reactants": "H67–Al73 formed"}, {"state": "the saddle", "is": "a saddle", "energy_eV": 0.35, "lengths_Å": {"H67–C74": 1.61, "Al73–Ge49": 2.81, "Ge49–H67": 1.84, "Al73–C74": 2.09}, "angles_deg": {"Ge49–H67–C74": 177, "Al73–C74–H67": 53, "H67–Ge49–Al73": 36, "C74–Al73–Ge49": 88}, "imaginary_wavenumber_per_cm": 958, "bonded_neighbours_Å": {"Ge49": "H67 1.84, Ge43 2.45, Ge40 2.46, Ge42 2.46, Al73 2.81", "H67": "Al73 1.71, Ge49 1.84", "Al73": "H67 1.71, C78 1.95, C82 1.95, C74 2.09, Ge49 2.81", "C74": "H76 1.09, H77 1.09, H75 1.10, Al73 2.09"}, "loewdin_charges_e": {"Ge49": -0.06, "H67": 0.11, "Al73": 1.04, "C74": -0.76, "mean of all atoms": 0.03}, "gap_eV": {"r²SCAN+rVV10": 1.47, "HSE06-D3(BJ)": 1.81}, "dipole_e_Å": 0.18}, {"state": "the path's end", "is": "a minimum", "energy_eV": -1.1, "lengths_Å": {"H67–C74": 1.1, "Al73–Ge49": 2.49, "Ge49–H67": 3.18, "Al73–C74": 2.94}, "bonded_neighbours_Å": {"Ge49": "Ge43 2.45, Ge40 2.46, Ge42 2.46, Al73 2.49", "H67": "C74 1.10", "Al73": "C82 1.95, C78 1.95, Ge49 2.49", "C74": "H76 1.09, H77 1.09, H75 1.09, H67 1.10"}, "loewdin_charges_e": {"Ge49": -0.15, "H67": 0.17, "Al73": 0.94, "C74": -0.62, "mean of all atoms": 0.03}, "gap_eV": {"r²SCAN+rVV10": 1.46, "HSE06-D3(BJ)": 1.81}, "dipole_e_Å": 0.29}, {"state": "the surface after the step", "is": "a minimum", "lengths_Å": {"Al73–Ge49": 2.48}, "bonded_neighbours_Å": {"Ge49": "Ge43 2.45, Ge40 2.45, Ge42 2.45, Al73 2.48", "Al73": "C78 1.95, C82 1.95, Ge49 2.48"}, "loewdin_charges_e": {"Ge49": -0.15, "Al73": 0.97, "mean of all atoms": 0.03}, "gap_eV": {"r²SCAN+rVV10": 1.44, "HSE06-D3(BJ)": 1.8}, "band_edges_from_the_vacuum_eV": {"r²SCAN+rVV10": {"highest_filled": -4.4, "lowest_empty": -2.96}, "HSE06-D3(BJ)": {"highest_filled": -4.58, "lowest_empty": -2.79}}, "dipole_e_Å": 0.21}, {"state": "the leaving gas", "is": "a molecule of CH₄", "lengths_Å": {"H67–C74": 1.09}, "bonded_neighbours_Å": {"H67": "C74 1.09", "C74": "H67 1.09, H75 1.09, H76 1.09, H77 1.09"}, "loewdin_charges_e": {"H67": 0.21, "C74": -0.65, "mean of all atoms": 0.04}, "homo_lumo_gap_eV": {"r²SCAN+rVV10": 9.74, "HSE06-D3(BJ)": 10.18}}]}, "structures": {"about": "Positions in Å of the reacting groups and the atoms that hold them, with the vacuum along +z. The slab is periodic in its plane, so two bonded atoms may be printed a cell apart. The minima and saddles are r²SCAN+rVV10's.", "the path's start": "Ge40 -6.01 8.10 14.05; Ge42 -4.00 4.59 14.06; Ge43 -1.97 8.09 14.06; Ge49 -3.99 6.93 14.76; H67 -3.99 6.92 16.33; Al73 -3.98 6.94 18.34; C74 -4.90 8.67 18.50; H75 -4.95 8.96 19.56; H76 -5.93 8.64 18.13; H77 -4.38 9.47 17.98; C78 -2.03 6.89 18.52; H79 -1.54 7.77 18.09; H80 -1.57 6.00 18.07; H81 -1.75 6.88 19.58; C82 -5.01 5.28 18.54; H83 -4.48 4.40 18.17; H84 -5.22 5.10 19.60; H85 -5.98 5.33 18.04", "the saddle": "Ge40 -5.97 8.07 14.06; Ge42 -4.01 4.63 14.10; Ge43 -2.01 8.06 14.08; Ge49 -3.99 6.93 14.97; H67 -4.23 7.72 16.62; Al73 -3.87 6.48 17.74; C74 -4.49 8.46 18.03; H75 -4.23 8.39 19.10; H76 -5.56 8.60 17.94; H77 -3.97 9.33 17.64; C78 -1.99 6.28 18.23; H79 -1.42 7.19 18.04; H80 -1.48 5.45 17.74; H81 -1.94 6.08 19.31; C82 -5.33 5.32 18.28; H83 -5.07 4.26 18.24; H84 -5.57 5.55 19.33; H85 -6.24 5.47 17.71", "the path's end": "Ge40 -5.97 8.06 14.08; Ge42 -4.00 4.65 14.04; Ge43 -2.02 8.06 14.07; Ge49 -3.99 6.92 14.98; H67 -4.27 8.90 17.46; Al73 -3.90 6.54 17.44; C74 -4.42 9.24 18.49; H75 -3.81 8.67 19.19; H76 -5.47 9.14 18.74; H77 -4.11 10.28 18.52; C78 -2.15 6.51 18.31; H79 -1.57 7.41 18.10; H80 -1.55 5.66 17.95; H81 -2.25 6.40 19.39; C82 -5.51 5.92 18.35; H83 -5.47 4.83 18.44; H84 -5.56 6.32 19.37; H85 -6.44 6.17 17.84"}, "run_times": ["search for the step's paths with the learned potential PET-MAD and D3(BJ) (85 atoms): 1,327 s on 16 vCPUs (AMD EPYC).", "first guesses at the step's saddles with the learned potential PET-MAD and D3(BJ) (85 atoms): 268 s on 16 vCPUs (AMD EPYC).", "searches for saddles and their ends with a learned potential, and not DFT, 3 runs (85 atoms): 14 to 47 s each on one shared H100.", "turning groups about their bonds, with no energies: 3 s on 4 vCPUs (AMD EPYC).", "relaxations with a learned potential, and not DFT, 2 runs (80 to 85 atoms): 22 to 25 s each on one shared H100.", "checks of the proposed structures with the learned potential PET-MAD and D3(BJ), 2 runs (85 atoms): 34 to 125 s each on 8 vCPUs (AMD EPYC, Intel Xeon).", "r²SCAN+rVV10 relaxation in our DFT code, with the learned potential PET-MAD choosing the steps, 9 runs (72 to 85 atoms): 35 to 230 s each on 16 vCPUs (AMD EPYC, Intel Xeon).", "r²SCAN+rVV10 single point in our DFT code, with a search for lower electronic states, 12 runs (72 to 85 atoms): 84 to 273 s each on 16 vCPUs (AMD EPYC, AMD EPYC 9755, Intel Xeon, Intel Xeon 6975P-C).", "r²SCAN+rVV10 relaxation of a molecule in our DFT code, with the learned potential PET-MAD choosing the steps, 3 runs (5 to 13 atoms): 16 to 42 s each on 8 vCPUs (AMD EPYC, Intel Xeon).", "r²SCAN+rVV10 single point of a molecule in our DFT code, with a search for lower electronic states, 3 runs (5 to 13 atoms): 16 to 33 s each on 8 vCPUs (AMD EPYC).", "r²SCAN+rVV10 search for saddles and their ends in our DFT code, with the learned potential PET-MAD choosing the steps (85 atoms): 1,004 s on 16 vCPUs (AMD EPYC).", "search for the lowest product with the learned potential PET-MAD and D3(BJ) (85 atoms): 187 s on 16 vCPUs (AMD EPYC).", "rev-vdW-DF2 single point of a molecule in our DFT code, with a search for lower electronic states, 2 runs (5 to 13 atoms): 12 to 16 s each on 8 vCPUs (AMD EPYC, AMD EPYC 9755).", "RPBE single point of a molecule in our DFT code, with a search for lower electronic states, 2 runs (5 to 13 atoms): 6 to 9 s each on 8 vCPUs (AMD EPYC, AMD EPYC 9755).", "HSE06-D3(BJ) single point of a molecule in our DFT code, with a search for lower electronic states, 2 runs (5 to 13 atoms): 13 to 20 s each on 8 vCPUs (AMD EPYC, AMD EPYC 9755).", "ωB97M-V single point of a molecule in our DFT code, with a search for lower electronic states, 2 runs (5 to 13 atoms): 44 to 58 s each on 8 vCPUs (AMD EPYC, AMD EPYC 9755).", "rev-vdW-DF2 single point in our DFT code, with a search for lower electronic states (72 atoms): 56 s on 16 vCPUs (AMD EPYC).", "RPBE single point in our DFT code, with a search for lower electronic states (72 atoms): 53 s on 16 vCPUs (AMD EPYC).", "HSE06-D3(BJ) single point in our DFT code, with a search for lower electronic states (72 atoms): 20 s on one H200.", "ωB97M-V single point in our DFT code, with a search for lower electronic states (72 atoms): 49 s on one H200.", "rev-vdW-DF2 single points on 4 structures in our DFT code, with a search for lower electronic states (85 atoms): 343 s on 16 vCPUs (AMD EPYC).", "RPBE single points on 4 structures in our DFT code, with a search for lower electronic states (85 atoms): 620 s on 16 vCPUs (AMD EPYC 9755).", "HSE06-D3(BJ) single points on 4 structures in our DFT code, with a search for lower electronic states (85 atoms): 106 s on one H100.", "ωB97M-V single points on 4 structures in our DFT code, with a search for lower electronic states (85 atoms): 17,140 s on 16 vCPUs (Intel Xeon).", "r²SCAN+rVV10 force constants by finite differences in our DFT code, 5 runs (72 to 85 atoms): 253 to 2,834 s each on 16 vCPUs (AMD EPYC, Intel Xeon, Intel Xeon 6975P-C).", "r²SCAN+rVV10 force constants by finite differences in our DFT code, 2 runs (5 to 13 atoms): 104 to 259 s each on 8 vCPUs (AMD EPYC, AMD EPYC 9755).", "single points of a molecule or a capped cluster in HSE06-D3(BJ), ωB97M-V, r²SCAN+rVV10, in a triple-zeta basis, in our DFT code, 7 runs (5 to 27 atoms): 9 to 113 s each on 8 vCPUs (AMD EPYC, AMD EPYC 9755, Intel Xeon).", "CCSD(T) of a molecule or a capped cluster in a triple-zeta basis, with MP2 in a quadruple-zeta one, in our DFT code (14 atoms): 41 s on 16 vCPUs (AMD EPYC 9755).", "CCSD(T) of a molecule or a capped cluster in a triple-zeta basis, with MP2 in a quadruple-zeta one, in our DFT code, 2 runs (5 to 13 atoms): 11 to 42 s each on 8 vCPUs (AMD EPYC, Intel Xeon).", "CCSD(T) of a molecule or a capped cluster in a triple-zeta basis, with MP2 in a quadruple-zeta one, in our DFT code, 4 runs (22 to 27 atoms): 54 to 134 s each on 32 vCPUs (AMD EPYC)."]}